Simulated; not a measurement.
{"formula": "Ta4NbSn2", "space_group": "R-3m", "property": "optical response and colour of a metal", "method": {"name": "r²SCAN", "program": "dft", "known_error": "In our tests on 21 metals, its reflectance near 633 nm missed the measured one by 4 percentage points in the median, but by 19 to 28 in copper, TiN and AuAl₂, and in an earlier test by 38 in VN."}, "notes": ["The spectrum is that of independent particles, without local fields or spin–orbit coupling. The free electrons' damping isn't calculated, but taken as 0.1 eV. The transitions between bands are smeared by 0.1 eV, and their lifetimes, which would smooth peaks and dips, are left out.", "A reflectance is a flat surface's at normal incidence, and the colour is that of its mirror reflection in daylight. They and ε are means over polarisations. The film is free-standing and has that mean ε, and the sunlight is AM1.5G. The sphere is far smaller than the wavelength, and a value for a range is a mean over photon energy.", "The lowest plasmon is taken as the first energy at which ε₁ rises through zero with an ε₂ under 2, or under 5 if that zero is sharp. The strongest peak of energy loss can lie far higher. Over 8 eV ε₁ often grazes zero, so the plasmon can be many eV wide, and another zero could have counted. Its energy hasn't been tested against measurement."], "values": {"unscreened_plasma_energy_of_free_electrons_eV": 3.39, "least_unscreened_plasma_energy_over_polarisations_eV": 3.29, "polarisation_of_plasmon_and_onset": "none, as they are those of the mean ε", "lowest_plasmon_eV": 19.45, "interband_onset_eV": null, "reflectance_percent": {"450 nm": 50, "550 nm": 49, "633 nm": 53, "650 nm": 54}, "permittivity_at_633_nm": {"ε1": 3.0, "ε2": 22}, "interband_ε2": {"0.5 eV": 58, "0.75 eV": 47, "1 eV": 39, "1.25 eV": 32, "1.5 eV": 26, "2 eV": 21, "3 eV": 19, "5 eV": 14}, "colour_CIELAB": {"L*": 76, "a*": 2, "b*": 0, "C*": 2}, "sunlight_absorbed_by_an_opaque_piece_percent": 44, "daylight_through_a_10_nm_film_percent": 22, "width_of_hyperbolic_range_eV": 0.0, "absorption_of_a_small_sphere_in_water_um2_per_um3": {"400 to 700 nm": 11, "700 to 1350 nm": 4.5}, "mean_interband_ε2_from_800_to_2500_nm": 39}, "structure": {"cell": {"a": 4.769, "c": 20.075}, "sites": [["Ta", "6c", 0, 0, 0.1352], ["Ta", "6c", 0, 0, 0.4301], ["Nb", "3a", 0, 0, 0], ["Sn", "6c", 0, 0, 0.2782]], "relaxed_in": "r²SCAN", "starting_structure": "a calculated one from the Alexandria database"}, "ground_state": {"method": "r²SCAN", "program": "dft", "energy_above_hull_meV_per_atom": 87, "magnetic_order": "none"}, "notes_on_the_results": {"notes": ["The free electrons' plasma energy is 3.39 eV (3.4 across c and 3.3 along c). The mean ε₁ first rises through zero at 0.81 eV, but with an ε₂ of 45 that is too damped to count as a plasmon. The lowest zero that is sharp, or has little loss, is the plasmon at 19.45 eV.", "The mean ε₂ of the transitions between bands is already over 1 at 0.3 eV, the lowest energy that is looked at, so no onset is given. A clear window, in which it stays under 1 just above the plasmon, is looked for only where the plasmon lies under 5 eV.", "The absorption of a small sphere of it in water has no strong, clear peak between 0.5 and 5 eV, but rises to 37 μm² per μm³ by 5 eV. The sphere's plasmon needs ε₁ near −3.5 and a small ε₂.", "From 4.35 eV to 4.88 eV, ε₁ is negative for one polarisation and positive for another, and that is the widest of several such stretches. But to count as hyperbolic it has to be larger in size than ε₂ in both, and no such range is 0.05 eV wide. Within that stretch it comes nearest at 4.64 eV, where ε is −2.0 + 15i across c and 2.1 + 16i along c."]}, "run_times": {"this_property": ["r²SCAN single point with independent-particle optics (7 atoms, 500 k-points, 112 bands, k·p interpolation between the k-points): 69 s on 4 vCPUs (AMD EPYC)."]}}